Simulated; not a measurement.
{"material": "amorphous C₇₅H₁₅B₁₀ at 2.943 g/cm³", "nominal_atomic_percent": {"B": 10.0, "C": 75.0, "H": 15.0}, "how_its_cells_were_made": "Learned potentials (NEPs) cooled 6 melts of about 112 atoms (starting temperature 4000 K) at 35 to 140 K/ps, at the stated density. Of several coolings of each, the amorphous one of lowest energy was annealed by the learned potential PET-MAD. The amorphous ones were 6 from NEP89. VASP, in r²SCAN+rVV10 without spin, then relaxed each glass's atoms at 0 K. Springs hindered gas molecules from forming while it was hot. The density is an input. So fast a quench leaves far more dangling bonds than a real film has, and the composition may really crystallise or unmix.", "cell": "Number 1 of 5. One cell's values scatter about the glass's.", "atoms_in_the_cell": {"B": 11, "C": 84, "H": 17}, "structure": {"method": "A learned potential's quench, last relaxed in r²SCAN+rVV10 by our DFT code.", "cubic_cell_side_angstrom": 8.645, "positions_angstrom": {"B": [[0.78, 1.87, 5.42], [0.02, 0.08, 2.57], [4.8, 1.88, 1.95], [7.34, 3.14, 6.74], [1.96, 6.65, 2.43], [2.74, 8.45, 5.1], [5.01, 7.87, 6.51], [4.35, 7.26, 1.83], [0.34, 3.29, 1.03], [6.02, 3.82, 5.23], [2.42, 4.7, 0.75]], "C": [[2.04, 0.97, 0.84], [4.37, 4.65, 0.58], [3.17, 4.41, 6.55], [8.26, 1.86, 1.03], [8.28, 4.06, 5.93], [1.96, 3.25, 0.94], [3.17, 4.07, 5.08], [7.24, 6.07, 7.2], [7.39, 4.24, 4.61], [2.42, 2.89, 2.37], [4.42, 8.34, 3.03], [3.79, 1.0, 2.71], [7.29, 0.56, 6.51], [7.51, 3.65, 3.21], [4.41, 3.61, 7.12], [7.56, 5.99, 1.69], [1.69, 5.99, 0.18], [3.91, 2.29, 6.58], [7.63, 1.29, 2.26], [2.91, 7.87, 7.84], [5.89, 8.46, 2.9], [0.65, 6.23, 5.89], [5.18, 7.11, 0.41], [5.03, 3.26, 2.99], [0.66, 2.14, 3.74], [0.34, 0.91, 7.66], [1.55, 7.28, 1.12], [2.51, 2.2, 7.28], [7.68, 1.76, 7.39], [1.26, 0.91, 3.1], [1.54, 0.39, 4.39], [7.77, 7.2, 0.86], [3.58, 4.83, 1.78], [2.12, 8.4, 6.57], [6.52, 7.83, 0.29], [0.28, 8.38, 4.88], [1.39, 5.75, 4.68], [0.2, 4.09, 2.5], [5.1, 2.73, 4.47], [3.49, 6.13, 2.46], [5.79, 0.55, 6.07], [8.08, 0.89, 5.32], [7.81, 2.21, 3.4], [1.33, 3.44, 3.34], [2.62, 6.45, 7.78], [7.56, 7.26, 8.02], [3.72, 3.6, 2.54], [8.34, 7.64, 3.68], [3.89, 7.91, 4.34], [6.39, 5.02, 7.82], [0.69, 7.68, 6.19], [1.72, 4.21, 4.62], [0.66, 6.39, 3.43], [8.29, 8.24, 7.17], [8.35, 5.47, 6.43], [0.56, 0.8, 0.5], [4.45, 6.37, 6.15], [7.1, 1.79, 0.1], [1.0, 3.46, 5.75], [4.7, 6.98, 4.92], [6.23, 4.1, 2.5], [6.39, 5.18, 1.58], [6.21, 0.64, 0.46], [2.39, 1.34, 2.29], [2.52, 8.26, 0.57], [6.77, 7.53, 3.52], [7.17, 1.54, 4.47], [6.19, 0.93, 1.98], [4.88, 0.87, 8.36], [5.07, 1.44, 7.02], [4.43, 3.45, 8.57], [3.26, 5.81, 6.82], [5.98, 6.6, 4.31], [4.43, 8.06, 7.96], [4.18, 2.1, 0.48], [5.47, 5.58, 0.33], [1.55, 1.15, 6.76], [2.66, 2.11, 0.16], [3.74, 2.67, 5.12], [0.26, 8.08, 1.17], [5.89, 1.48, 4.83], [1.92, 3.59, 6.95], [0.0, 5.5, 2.53], [5.81, 4.04, 6.72]], "H": [[3.46, 8.21, 1.16], [5.74, 5.69, 3.71], [7.1, 4.41, 8.39], [3.84, 4.72, 4.53], [7.52, 5.28, 4.42], [6.62, 6.57, 6.46], [6.48, 2.67, 0.29], [5.8, 2.19, 7.17], [1.36, 3.97, 7.77], [3.02, 2.0, 4.68], [8.54, 3.97, 0.14], [5.21, 5.63, 6.28], [6.59, 6.23, 5.1], [2.35, 6.25, 4.7], [0.72, 5.7, 8.44], [3.79, 6.0, 3.48], [3.78, 1.38, 3.7]]}}, "density": {"method": "It's an input.", "g_per_cm3": 2.94}, "pressure": {"method": "The static pressure at that density, in r²SCAN+rVV10 by our DFT code.", "known_error": "It was within 1.5 GPa of VASP's in 19 films. It depends on the quench, and isn't a prediction of a deposited film's stress.", "caution": "Some of these results are doubtful; see the notes after them.", "gpa": 22.2, "notes_on_the_results": {"caution": ["At this density the quenched network is strongly compressed, so the values below aren't those of a film that is free of stress."]}}, "thermal_conductivity": {"method": "Calculated by the harmonic theory of Allen and Feldman, in r²SCAN+rVV10 without spin, by our plane-wave PAW DFT code. That relaxed the cell's atoms again at its volume, to 0.003 eV/Å, and found its force constants by perturbation theory, at 500 eV and the k-point (¼, ¼, ¼). They were interpolated to 4×4×4 wavevectors. The long-ranged forces of the Born charges are left out in this cell, where the filled and empty levels at that k-point, which may be a defect's, lie within 0.5 eV, and the levels there are smeared by 0.05 eV. A mode's diffusivity sums its couplings to the others by the heat flux, and we gave that sum's delta function a Gaussian's standard deviation of 2.9 meV, which is four spacings of the lower half of the modes. The modes have Bose–Einstein statistics, and the structure is frozen at every temperature. Anharmonicity, the long free paths of sound waves, any electrons' heat and a film's interfaces are left out.", "known_error": "It failed its check, and can read far too low. For 17 films of silicon nitride, silicon and carbon at room temperature, it gave a median 0.7 of the measured value, and 0.4 to 1.0 for eight in ten. It told them apart no better than one constant does. Hydrogenated silicon came out at a third of the measured value, and a bulk diamond-like carbon at under a tenth. Three carbon films read 0.8 to 1.5 at room temperature, and 0.4 to 0.9 at 100 K.", "cautions": ["Some of these results are doubtful; see the notes after them."], "at_300_k_w_per_m_k": 1.98, "along_x_y_and_z_at_300_k_w_per_m_k": [2.13, 1.95, 1.87], "by_temperature_w_per_m_k": {"100 K": 0.438, "150 K": 0.85, "200 K": 1.27, "250 K": 1.65, "300 K": 1.98, "400 K": 2.49, "500 K": 2.82, "600 K": 3.05}, "notes_on_the_results": {"cautions": ["In this cell, halving or doubling the Gaussian changes the value at 300 K by 13%.", "In this cell, halving or doubling the Gaussian changes the value at 100 K by 40%."]}}, "notes_on_the_results": {"remarks": ["One melt gave no relaxation. The relaxation stalled."]}, "run_times": ["r²SCAN+rVV10 relaxation, perturbation theory and Allen–Feldman sums in our DFT code (112 atoms): 322 s on 16 vCPUs (AMD EPYC)."]}